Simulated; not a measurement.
{"formula": "Nd2Cu2O5", "space_group": "Pbam", "property": "electric field gradients and quadrupole couplings", "method": {"name": "r²SCAN+U (U = 3 eV on Cu)", "program": "our DFT code", "known_error": "In our tests on 74 crystals, none a known magnet or with a U, 83 quadrupole couplings lay typically 10% from the measured ones, but small ones can be far off, and in four salts with nearly degenerate d orbitals Fe's Mössbauer splittings were mostly 1.6 to 3 times too large."}, "notes": ["The gradients are for atoms at rest. Vzz is the tensor's principal value of largest size. A coupling is the size of eQVzz/h, for the isotope's tabulated quadrupole moment Q (Stone, IAEA, INDC(NDS)-0833, 2021). A site's number counts its element's sites in the structure's order.", "The gradients are those of the magnetic state, whose order, uneven filling of the orbitals or slight distortion can give a site a gradient or an asymmetry that the structure's symmetry forbids. Where it makes a site's atoms differ, the largest is given. An NQR line leaves out the hyperfine field of that order, which would split it.", "Any hyperfine field from the 4f moments of Nd is left out.", "The remaining notes are on the crystal's structure and ground state.", "Nd is calculated as trivalent, with its 4f electrons held in the core, so their moment and levels are left out. Its PAW file is pslibrary's, regenerated with an added f projector that was set by agreement with VASP.", "In our tests on ten oxides and oxychlorides of divalent Cu, the gap in r²SCAN with a U missed measured ones by 0.4 eV on average, and was from 1.0 too narrow to 0.4 too wide.", "r²SCAN+U can choose the wrong magnetic order, or give one to a crystal that really has none."], "caution": "The crystal's structure or ground state is in some doubt; see the notes after the results.", "values": {"sites": {"Nd": {"Vzz_1e21_V_per_m2": null}, "Cu": {"Vzz_1e21_V_per_m2": -8.11, "asymmetry": 0.14, "Vzz_axis": "at 85° to its shortest bond (to O)", "isotope": "63Cu", "quadrupole_coupling_size_MHz": 43.1, "highest_NQR_line_MHz": 21.6}, "O1": {"Vzz_1e21_V_per_m2": 7.41, "asymmetry": 0.29, "isotope": "17O", "quadrupole_coupling_size_MHz": 4.58, "highest_NQR_line_MHz": 1.35}, "O2": {"Vzz_1e21_V_per_m2": 7.23, "asymmetry": 0.48, "isotope": "17O", "quadrupole_coupling_size_MHz": 4.48, "highest_NQR_line_MHz": 1.29}, "O3": {"Vzz_1e21_V_per_m2": 4.06, "asymmetry": 0.22, "isotope": "17O", "quadrupole_coupling_size_MHz": 2.52, "highest_NQR_line_MHz": 0.748}}}, "structure": {"cell": {"a": 5.728, "b": 10.016, "c": 3.77}, "sites": [["Nd", "4g", 0.1451, 0.1505, 0], ["Cu", "4h", 0.1894, 0.4064, 0.5], ["O", "2b", 0, 0, 0.5], ["O", "4g", 0.2249, 0.4007, 0], ["O", "4h", 0.0891, 0.7034, 0.5]], "relaxed_in": "r²SCAN+U (U = 3 eV on Cu)", "starting_structure": "a calculated one from the Materials Project"}, "ground_state": {"method": "r²SCAN+U", "program": "our DFT code", "energy_above_hull_meV_per_atom": 32, "magnetic_order_without_4f_moments": "antiferromagnetic"}, "notes_on_the_results": {"notes": ["In 10²¹ V/m², Vzz comes out as +13.4 (asymmetry 0.19) at Nd. That isn't given as a value, since the 4f electrons are frozen as a round shell, which leaves out their own gradient.", "Among the atoms of Cu, Vzz lies along 2 different directions.", "By Löwdin's projections, Cu's d orbitals hold 9.33 electrons, and dxy + dx²−y² − (dxz + dyz)/2 − dz² is −0.54, with z along the axis of Vzz. These counts move charge from anions to cations, so they compare only between sites with like neighbours, and to about 0.03 electron. A positive imbalance makes Vzz more positive, but uneven p orbitals, which aren't counted, often outweigh it.", "The remaining notes are on the crystal's structure and ground state.", "The electrons with a U may settle in several states, and this is the lowest that a search found in this cell."]}, "run_times": {"this_property": ["Our DFT code, r²SCAN+U single point with electric field gradients (36 atoms, 90 k-points, spin-polarised): 23 s on 16 vCPUs (AMD EPYC).", "Our DFT code, r²SCAN+U single point (36 atoms, 90 k-points, spin-polarised): 50 s on 16 vCPUs (AMD EPYC).", "Together these used 19 vCPU-minutes."]}}